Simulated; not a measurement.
{"formula": "Sr2CaO3", "space_group": "P-3m1", "property": "point defect", "of": {"defect": "Fe on Ca's site"}, "method": {"name": "HSE06 supercell at one k-point, with the atoms held where r²SCAN left them after a search in PBEsol, and corrected for its size", "program": "VASP 6.6.1, with our DFT code for the band gap and the permittivities, and pydefect 0.10.1 for the correction", "known_error": "Twelve levels of V to Ni in five semiconductors, none an oxide or halide, lay 0.2 eV too near the valence band on average and up to 0.75."}, "notes": ["Charges from +4 to −2 were calculated, in a supercell of 54 atoms whose images lie 10.7 Å apart. There, at one mean-value k-point, away from Γ, VASP relaxed 38 defect structures with PBEsol, and then, with r²SCAN, the best at each charge that the defect held. A relaxation stops, often at its first step in the second functional, once it is predicted to gain under 4 meV more in the first or 8 meV in the second, and that gain is counted. One that runs out of steps may have up to 50 meV left. The size correction (after Kumagai and Oba) uses a static permittivity of 16.2 to 16.4 by axis.", "An electron that might trap itself beside it wasn't sought. Only the nearest neighbours are listed, so longer bonds may be left out.", "The remaining notes are on the crystal's structure and ground state.", "The gap in r²SCAN is typically 20 to 30% too narrow, by our tests."], "caution": "Some of these results are doubtful; see the notes after them.", "structure": {"cell": {"a": 3.561, "c": 8.746}, "sites": [["Sr", "2d", "1/3", "2/3", 0.327], ["Ca", "1a", 0, 0, 0], ["O", "1b", 0, 0, 0.5], ["O", "2d", "1/3", "2/3", 0.8459]], "relaxed_in": "r²SCAN", "starting_structure": "a calculated one from the Open Quantum Materials Database"}, "values": {"host_band_gap_eV": 4.87, "stable_charges": [2, 1, 0, -1], "transition_levels": [{"charges": "+2/+1", "above_valence_band_eV": 0.29, "below_conduction_band_eV": 4.58}, {"charges": "+1/0", "above_valence_band_eV": 2.26, "below_conduction_band_eV": 2.61}, {"charges": "0/-1", "above_valence_band_eV": 4.5, "below_conduction_band_eV": 0.37}]}, "ground_state": {"method": "r²SCAN", "program": "our DFT code", "energy_above_hull_meV_per_atom": 25, "magnetic_order": "none"}, "notes_on_the_results": {"notes": ["VASP then ran HSE06 on seven of the defect's structures and on the perfect cell, with the atoms held. Those are the states that were stable in r²SCAN or might become so, with any other spin that lay lowest in PBEsol but that neither of the two could hold, and the hybrid hasn't tested any other charge. The valence-band top is the perfect cell's highest level, moved by r²SCAN's step from its k-point to the true top, and the gap of 4.9 eV is HSE06's by our DFT code.", "As the Fermi level rises through the gap, the defect's charge goes from +2 to +1, then 0, then −1. (+2/+1) lies 0.29 eV above the valence-band top and 4.58 eV below the conduction-band bottom. (+1/0) lies 2.26 eV above the valence-band top and 2.61 eV below the conduction-band bottom. (0/−1) lies 4.50 eV above the valence-band top and 0.37 eV below the conduction-band bottom.", "Counting from the valence-band top, the study from r²SCAN's energies, in the same gap, has (+3/+2) at 0.27 eV; (+2/+1) at 0.89 eV; (+1/0) at 2.61 eV; (0/−1) at 4.21 eV.", "At a charge of 0, with four unpaired electrons and 94% of the atoms' spin on one Fe, it has 4 O at 2.06 to 2.43 Å, where Ca had 6 O at 2.46 Å (of which 2 O are now 2.68 Å away). At a charge of −1, with three unpaired electrons and 96% of the atoms' spin on one Fe, it has 4 O at 2.22 to 2.69 Å, where Ca had 6 O at 2.46 Å (of which 2 O are now 2.79 to 2.84 Å away), and lies 0.4 Å off the site. At a charge of +1, with five unpaired electrons and 86% of the atoms' spin on one Fe, it has 4 O at 1.98 to 2.04 Å, where Ca had 6 O at 2.46 Å (of which 2 O are now 2.89 Å away), and lies 0.4 Å off the site. At a charge of +2, with four unpaired electrons and 92% of the atoms' spin on one Fe, it has 5 O at 1.91 to 2.43 Å, where Ca had 6 O at 2.46 Å (of which 1 O is now 2.66 Å away).", "In HSE06 some of the charge is in a band at a charge of +4 and −2, so those are left out.", "At a charge of +4 and −2 at least one starting structure didn't settle, or rearranged the whole cell, and is left out. Where Fe has a partly filled d or f shell, its levels are less sure, since its structures and spins come from semilocal functionals, and a hybrid too can misplace such a shell. That near the valence-band top, and at so high a charge, (+2/+1) may not lie in the gap at all, given the error of the correction for the cell's size.", "HSE06 often makes so wide a gap too narrow, by a few tenths of an eV or, in the widest, by over 2 eV, so levels may lie further from one edge or both than is given, and one just inside the true gap may be missed."]}, "run_times": {"this_property": ["Our DFT code, r²SCAN single point (6 atoms, 144 k-points): 5 s on 4 vCPUs (AMD EPYC).", "Our DFT code, HSE06 single point with band energies (6 atoms, 81 k-points, bands at 1 k-point): 13 s on 16 vCPUs (AMD EPYC).", "Our DFT code, r²SCAN single point with band energies (6 atoms, 243 k-points, bands at 4 k-points): 5 s on 4 vCPUs (AMD EPYC).", "Our DFT code, r²SCAN DFPT Γ-point phonons, permittivity and Born charges with their ground state (6 atoms, 144 k-points, further k-points of its own for the field's response): 26 s on 4 vCPUs (AMD EPYC).", "pydefect, finite-size charge corrections, 44 runs: 2 to 3 s each on 4 vCPUs, summing to 92 s.", "Its runs, timed or not, include those on the perfect crystal, and the semilocal search for the defect's structures."]}}